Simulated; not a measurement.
{"formula": "Sc5ZnAl4", "space_group": "P4/mmm", "property": "Bader charges", "method": {"name": "r²SCAN, with Bader's analysis of the density", "program": "our DFT code", "known_error": "In our tests on over 100 crystals, our DFT code's and VASP's mean charges of an element differed by 0.01 e in the median, and by about 0.3 e at most, in perchlorates, where our DFT code's match a calculation with all the electrons."}, "notes": ["Sites are numbered by element in the order of the structure's list, and are given only where an element's atoms differ by 0.05 e or more.", "A Bader charge is not an oxidation state: in a salt it's usually smaller, and in an alloy it also counts how the atoms share the space.", "Our own script averages the atoms' charges, and gives any maximum of the density on a bond between two like atoms of a non-metal or metalloid to those atoms.", "Electrons between the atoms, as in an electride, count as an atom's unless the density has a maximum there."], "values": {"mean_charges_e": {"Sc": 1.31, "Zn": -1.35, "Al": -1.31}, "charges_of_unlike_sites_e": {"Sc1": 1.28, "Sc2": 1.29, "Sc3": 1.36}, "mean_basin_volumes_Å3": {"Sc": 12.6, "Zn": 23.9, "Al": 25.9}}, "structure": {"cell": {"a": 3.352, "c": 16.939}, "sites": [["Sc", "1a", 0, 0, 0], ["Sc", "2g", 0, 0, 0.2004], ["Sc", "2g", 0, 0, 0.4036], ["Zn", "1d", 0.5, 0.5, 0.5], ["Al", "2h", 0.5, 0.5, 0.1], ["Al", "2h", 0.5, 0.5, 0.3021]], "relaxed_in": "r²SCAN", "starting_structure": "a calculated one from the Alexandria database"}, "ground_state": {"method": "r²SCAN", "program": "our DFT code", "energy_above_hull_meV_per_atom": 3, "magnetic_order": "none"}, "run_times": {"this_property": ["Our DFT code, r²SCAN single point with Bader charges (10 atoms, 484 k-points): 17 s on 4 vCPUs (AMD EPYC)."]}}